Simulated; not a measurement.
{"formula": "Li2PaTe3", "space_group": "C2/m", "property": "Bader charges", "method": {"name": "r²SCAN+rVV10, with Bader's analysis of the density", "program": "our DFT code", "known_error": "In our tests on over 100 crystals, our DFT code's and VASP's mean charges of an element differed by 0.01 e in the median, and by about 0.3 e at most, in perchlorates, where our DFT code's match a calculation with all the electrons."}, "notes": ["A Bader charge is not an oxidation state: in a salt it's usually smaller, and in an alloy it also counts how the atoms share the space.", "Our own script averages the atoms' charges, and gives any maximum of the density on a bond between two like atoms of a non-metal or metalloid to those atoms.", "The values leave out spin–orbit coupling.", "The remaining notes are on the crystal's structure and ground state.", "Few compounds of Pa have been made, so a missing competing phase is likelier than usual.", "A partly filled 5f shell has several states in r²SCAN, and a calculation can end in one that is up to 0.1 eV per atom above the lowest, with another gap and another ranking of the magnetic orders.", "With moments on an open 5f shell, the gap in r²SCAN+rVV10 was typically one to two thirds of HSE06's in our tests, both without spin–orbit coupling, which may narrow them.", "With spin–orbit coupling a gap in r²SCAN+rVV10 is usually too narrow, so it needn't be nearer the real one than the gap without.", "r²SCAN+rVV10 can choose the wrong magnetic order, or give one to a crystal that really has none."], "caution": "The crystal's structure or ground state is in some doubt; see the notes after the results.", "values": {"mean_charges_e": {"Li": 0.9, "Pa": 1.91, "Te": -1.24}, "mean_basin_volumes_Å3": {"Li": 4.3, "Pa": 23.0, "Te": 46.7}}, "structure": {"cell": {"a": 7.544, "b": 13.073, "c": 7.406, "beta": 109.89}, "sites": [["Li", "2a", 0, 0, 0], ["Li", "2d", 0, 0.5, 0.5], ["Li", "4g", 0, 0.3274, 0], ["Pa", "4h", 0, 0.1661, 0.5], ["Te", "4i", 0.251, 0, 0.7583], ["Te", "8j", 0.2492, 0.1668, 0.2464]], "relaxed_in": "r²SCAN+rVV10", "starting_structure": "a calculated one from the Alexandria database"}, "ground_state": {"method": "r²SCAN+rVV10", "program": "our DFT code", "energy_above_hull_meV_per_atom": 6, "magnetic_order": "antiferromagnetic"}, "notes_on_the_results": {"notes": ["The remaining notes are on the crystal's structure and ground state.", "The ground state's moments on protactinium are the spins alone, without the orbital moments that spin–orbit coupling brings. The real moments on protactinium, and their order, may be quite different, or they may vanish.", "The ground state's band edges weren't searched for again with spin–orbit coupling, so its gap with that may be too wide."]}, "run_times": {"this_property": ["Our DFT code, r²SCAN+rVV10 single point with Bader charges (24 atoms, 60 k-points, spin-polarised): 3.3 min on 16 vCPUs (Intel Xeon)."]}}